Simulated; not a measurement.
{"formula": "Mg14FeCrO16", "space_group": "Pmmm", "property": "Bader charges", "method": {"name": "r²SCAN+U (U = 2.5 eV on Fe and 1 eV on Cr), with Bader's analysis of the density", "program": "our DFT code", "known_error": "In our tests on over 100 crystals, our DFT code's and VASP's mean charges of an element differed by 0.01 e in the median, and by about 0.3 e at most, in perchlorates, where our DFT code's match a calculation with all the electrons."}, "notes": ["Sites are numbered by element in the order of the structure's list, and are given only where an element's atoms differ by 0.05 e or more.", "A Bader charge is not an oxidation state: in a salt it's usually smaller, and in an alloy it also counts how the atoms share the space.", "Our own script averages the atoms' charges, and gives any maximum of the density on a bond between two like atoms of a non-metal or metalloid to those atoms.", "The remaining notes are on the crystal's structure and ground state.", "In our tests on oxides, the gap in r²SCAN with a U missed measured ones by 0.5 eV on average, and was about as often too wide as too narrow.", "r²SCAN+U can choose the wrong magnetic order, or give one to a crystal that really has none.", "With a U, an order of the d orbitals can distort a crystal far more than it really does."], "caution": "The crystal's structure or ground state is in some doubt; see the notes after the results.", "structure": {"cell": {"a": 4.223, "b": 8.365, "c": 8.571}, "sites": [["Mg", "1a", 0, 0, 0], ["Mg", "1g", 0, 0.5, 0.5], ["Mg", "2o", 0.5, 0.2493, 0], ["Mg", "2p", 0.5, 0.2499, 0.5], ["Mg", "2s", 0.5, 0, 0.2505], ["Mg", "2t", 0.5, 0.5, 0.254], ["Mg", "4u", 0, 0.2507, 0.2508], ["Fe", "1c", 0, 0, 0.5], ["Cr", "1e", 0, 0.5, 0], ["O", "1b", 0.5, 0, 0], ["O", "1d", 0.5, 0, 0.5], ["O", "1f", 0.5, 0.5, 0], ["O", "1h", 0.5, 0.5, 0.5], ["O", "2m", 0, 0.2526, 0], ["O", "2n", 0, 0.2481, 0.5], ["O", "2q", 0, 0, 0.241], ["O", "2r", 0, 0.5, 0.2651], ["O", "4v", 0.5, 0.2501, 0.2498]], "relaxed_in": "r²SCAN+U (U = 2.5 eV on Fe and 1 eV on Cr)", "starting_structure": "a calculated one from the Materials Project"}, "values": {"mean_charges_e": {"Mg": 1.74, "Fe": 1.39, "Cr": 1.42, "O": -1.7}, "charges_of_unlike_sites_e": {"O1": -1.74, "O2": -1.63, "O3": -1.63, "O4": -1.74, "O5": -1.67, "O6": -1.68, "O7": -1.7, "O8": -1.71, "O9": -1.74}, "mean_basin_volumes_Å3": {"Mg": 4.5, "Fe": 8.9, "Cr": 9.3, "O": 13.9}}, "ground_state": {"method": "r²SCAN+U", "program": "our DFT code", "energy_above_hull_meV_per_atom": 59, "magnetic_order": "antiferromagnetic"}, "notes_on_the_results": {"notes": ["The remaining notes are on the crystal's structure and ground state.", "The crystal's relaxation began in space group P4/mmm with 32 atoms in the primitive cell, and didn't keep that symmetry.", "The lowest calculated mixture of competing phases rests on the fitted energy of Fe, with which that metal's compounds are usually off by 0.1 eV for each of its atoms, and seldom by over 0.3. Alloys and other metal-rich compounds of Fe are left out in r²SCAN+U, and one of them might lower the mixture."]}, "run_times": {"this_property": ["Our DFT code, r²SCAN+U single point with Bader charges (64 atoms, 60 k-points, spin-polarised): 56 s on 16 vCPUs (AMD EPYC)."]}}